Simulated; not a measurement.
{"formula": "CsGdCdSe3", "space_group": "Cmcm", "property": "the band gap in LAK, TASK, mTASK or HLE17, semilocal stand-ins for a hybrid", "method": {"name": "a meta-GGA made for gaps, starting from the crystal as relaxed in r²SCAN+rVV10", "program": "VASP 6.6.1", "settings": {"functional": "HLE17"}, "run_in": "HLE17", "in_general": "Each meta-GGA is self-consistent on the ground state's structure and magnetic order, without spin–orbit coupling. In our tests against measured gaps, mean errors for s–p semiconductors and wide-gap insulators were: TASK +0.1 and −0.5 eV, mTASK +0.4 and +0.5, LAK −0.2 and −2.4, HLE17 −0.3 and −1.7, and r²SCAN −0.6 and −2.5. All were low for oxides with empty d shells, and TASK averaged −0.7 in oxides and fluorides. VASP gives the levels, and our own scripts find the band edges. Any check in GPAW calls Libxc through a wrapper of our own for LAK and HLE17, and makes some of its PAW files afresh.", "caveats": ["In an insulator, potentials of this kind put the f levels of Gd too near the Fermi level. So a real gap that involves them usually comes out too small, and is often missing where the shell holds electrons.", "HLE17's authors scaled its exchange and correlation empirically, partly to match semiconductors' measured band gaps, and this crystal may have been among those used."]}, "notes": ["In an insulator, potentials of this kind put the f levels of Gd too near the Fermi level. So a real gap that involves them usually comes out too small, and is often missing where the shell holds electrons."], "values": {"band_gap_in_HLE17_in_eV": 0.89, "excess_of_the_least_direct_gap_over_the_band_gap_in_HLE17_in_eV": 0}, "structure": {"cell": {"a": 4.281, "b": 15.797, "c": 11.156}, "sites": [["Cs", "4c", 0, 0.2571, 0.25], ["Gd", "4a", 0, 0, 0], ["Cd", "4c", 0, 0.5423, 0.25], ["Se", "4c", 0, 0.9403, 0.25], ["Se", "8f", 0, 0.3782, 0.5463]], "relaxed_in": "r²SCAN+rVV10", "starting_structure": "a measured one from the Crystallography Open Database"}, "notes_on_the_results": {"notes": ["Band gap in HLE17, by VASP, on the structure and in the magnetic order that r²SCAN+rVV10 gave: 0.89 eV, direct. That is in the zone of the magnetic cell, which is twice as large as the crystal's primitive cell and folds its bands.", "Band gap in r²SCAN+rVV10 itself, by our DFT code in the ground state: 2.55 eV, indirect.", "Moments within atomic spheres in HLE17: Gd 6.80 μB (r²SCAN+rVV10 has 6.99)."]}, "run_times": {"this_calculation": ["VASP, HLE17 ground state and band-edge search, including its r²SCAN start (24 atoms, 12 k-points, spin-polarised): 2.4 h on 16 vCPUs (Intel Xeon)."]}}